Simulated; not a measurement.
{"formula": "RbBe2CrF8", "space_group": "R-3", "property": "effective masses", "method": {"name": "r²SCAN+U without spin–orbit coupling or phonons, as the bare bands' conductivity masses, averaged over each edge's carriers at 300 K", "program": "The DFT code and BoltzTraP2 26.3.1"}, "notes": ["A carrier's mass is the harmonic mean over directions.", "The distance to the next band is the least at one k-point, among the states within 0.1 eV of the edge.", "A density-of-states mass is that of one band with both spins which would hold as many carriers.", "The moments are held in their order, which a real crystal may have lost at 300 K. Another order, even of nearly the same energy, can halve or double a heavy mass.", "Values are capped at 50 mₑ. A heavier mass is only rough, and the interpolation's noise can make it far too light.", "These masses can depend strongly on the U, and with the same U two codes differed by a quarter in one of our tests. Real carriers in such a crystal may hop as small polarons, which are left out.", "Coordinates of k are in the reciprocal axes of the conventional cell.", "The remaining notes are on the crystal's structure and ground state.", "In our tests on five chlorides and bromides, the gap in r²SCAN with a U was up to 1.5 eV too narrow. We have tested no fluoride, whose gap may be several eV too narrow.", "r²SCAN+U can choose the wrong magnetic order, or give one to a crystal that really has none."], "caution": "Some of these results are doubtful; see the notes after them.", "values": {"electron_mass_mₑ": "over 50", "electron_masses_by_direction_mₑ": {"in the ab plane": "over 50", "along c": "over 50"}, "electron_density_of_states_mass_mₑ": 36, "effective_density_of_conduction_states_at_300_K_per_cm3": 5.5e+21, "conduction_bottom_at": "zone-boundary point k = (0, 0.5, 1)", "distance_to_the_next_conduction_band_of_its_spin_eV": 0.0, "distance_to_the_conduction_bottom_of_the_other_spin_eV": 0.83, "hole_mass_mₑ": "over 50", "hole_masses_by_direction_mₑ": {"in the ab plane": 36, "along c": "over 50"}, "hole_density_of_states_mass_mₑ": 24, "effective_density_of_valence_states_at_300_K_per_cm3": 2.9e+21, "valence_top_at": "zone-boundary point k = (0.5, 0, 0.5)", "distance_to_the_next_valence_band_of_its_spin_eV": 0.07, "distance_to_the_valence_top_of_the_other_spin_eV": 1.23}, "structure": {"cell": {"a": 4.778, "c": 24.465}, "sites": [["Rb", "3a", 0, 0, 0], ["Be", "6c", 0, 0, 0.236], ["Cr", "3b", 0, 0, 0.5], ["F", "6c", 0, 0, 0.2966], ["F", "18f", 0.0099, 0.3782, 0.8795]], "relaxed_in": "r²SCAN+U (U = 1 eV on Cr)", "starting_structure": "a calculated one from the Alexandria database"}, "ground_state": {"method": "r²SCAN+U", "program": "dft", "energy_above_hull_meV_per_atom": 6, "magnetic_order": "ferromagnetic", "kind_of_order_is_decided_in_this_method": false}, "notes_on_the_results": {"notes": ["Electrons, whose edge lies at the zone-boundary point k = (0, 0.5, 1): 160 mₑ in the ab plane and 650 along c, with a harmonic mean of 220. Their density-of-states mass, that of one band with both spins which would hold as many carriers as all their valleys do, is 36.2 mₑ. At the edge's own wavevector, the next band of its spin lies 0.04 eV higher. Among the states within 0.1 eV of the edge, that vertical distance falls to zero. The other spin's edge lies about 0.83 eV higher.", "The valence band comes within 0.02 eV of its top at the zone-boundary point k = (0, 0.5, 1) too.", "Holes, whose edge lies at the zone-boundary point k = (0.5, 0, 0.5): 36.5 mₑ in the ab plane and 4000 along c, with a harmonic mean of 54. Their band comes within 0.02 eV of that edge at the zone-boundary point k = (0, 0.5, 1), where the gap counts as direct. Their density-of-states mass, that of one band with both spins which would hold as many carriers as all their valleys do, is 23.9 mₑ. At the edge's own wavevector, the next band of its spin lies 0.09 eV lower. Among the states within 0.1 eV of the edge, that vertical distance falls to about 0.07 eV. The other spin's edge lies about 1.23 eV lower.", "The remaining notes are on the crystal's structure and ground state.", "The magnetic order is undecided, since the lowest states are too close to rank with confidence."], "on_the_method": {"known_error": "We have no test on magnets or on bands as narrow as its electrons' and holes', whose masses depend strongly on the functional and the U, and whose real carriers often hop as small polarons."}}, "run_times": {"this_property": ["r²SCAN+U single point with band energies, 5 runs (12 atoms, 256 k-points, spin-polarised): from 9 s (bands at 1 k-point) to 43 s (bands at 320 k-points) on 16 vCPUs (Intel Xeon), summing to 2.0 min.", "BoltzTraP2, band interpolation and Boltzmann transport (12 atoms, 5 bands, 68 irreducible k-points): 5 s on 4 vCPUs (AMD EPYC).", "Together these used 32 vCPU-minutes."]}}